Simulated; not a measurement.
{"formula": "Gd3InO6", "space_group": "R-3", "property": "band gap and magnetic moments under pressure", "method": {"name": "r²SCAN, from cells of slightly less and more volume with the shape and atoms relaxed, at 0 K", "program": "dft", "known_error": "In our tests of r²SCAN on nine mostly stiff crystals without moments, the gap's dE/d ln V was on average 1.0 eV from the measured one and its dE/dP 7 meV per GPa, though a soft crystal's error per GPa can be many times that, and those tests say nothing of a magnet's slopes."}, "notes": ["The remaining notes are on the crystal's structure and ground state.", "The gap in r²SCAN is typically 20 to 30% too narrow, by our tests.", "r²SCAN can choose the wrong magnetic order, or give one to a crystal that really has none."], "caution": "The crystal's structure or ground state is in some doubt; see the notes after the results.", "values": {"gap_slope_with_pressure_meV_per_GPa": 31.1, "gap_slope_with_log_volume_eV": -4.56, "least_direct_gap_slope_with_log_volume_eV": -5.18, "log_moment_slope_with_log_volume": 0.02, "hydrostatic_bulk_modulus_GPa": 147}, "structure": {"cell": {"a": 9.665, "c": 11.167}, "sites": [["Gd", "18f", 0.0404, 0.2665, 0.2062], ["In", "3a", 0, 0, 0], ["In", "3b", 0, 0, 0.5], ["O", "18f", 0.028, 0.1863, 0.8771], ["O", "18f", 0.0276, 0.2118, 0.4033]], "relaxed_in": "r²SCAN", "starting_structure": "a calculated one from the Materials Project"}, "ground_state": {"method": "r²SCAN", "program": "dft", "energy_above_hull_meV_per_atom": 8, "band_gap_eV": 3.88, "magnetic_order": "antiferromagnetic"}, "notes_on_the_results": {"notes": ["With 2% less and more volume (steps of 0.02 in ln V), and the shape and atoms relaxed, in the same magnetic order, the pressure changes by +3.06 and −2.81 GPa, which is a bulk modulus of 147 GPa. Each 1% of volume changes a by 0.28% and c by 0.43%.", "The r²SCAN gap changes by +90 meV when squeezed and by −92 meV when stretched, so dE/d ln V is −4.56 eV and dE/dP is 31.1 meV per GPa.", "The least direct gap changes by +103 meV when squeezed and by −105 meV when stretched, so its dE/d ln V is −5.18 eV and its dE/dP is 35.4 meV per GPa.", "The integral of the spin density's size, which is 2.12 μB per atom, changes by −0.04% when squeezed and by +0.04% when stretched, so d ln m/d ln V is 0.02.", "The remaining notes are on the crystal's structure and ground state.", "Learned potentials relaxed some other structures of this formula and put them higher, and DFT didn't calculate them, so one may still be lower."]}, "run_times": {"this_property": ["r²SCAN relaxation in a fixed cell, 7 runs (20 atoms, 128 k-points, spin-polarised): from 58 s (1 step) to 3.0 min (5 steps) on 16 vCPUs (AMD EPYC), summing to 15 min.", "r²SCAN single point with band energies, 3 runs (20 atoms, 128 k-points, spin-polarised): from 63 s (bands at 40 k-points) to 77 s (bands at 29 k-points) on 16 vCPUs (AMD EPYC), summing to 3.4 min.", "Together these used 4.8 vCPU-hours."]}}